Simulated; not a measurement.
{"formula": "ScBO3", "space_group": "R-3c", "property": "thermal expansion", "method": {"name": "the quasi-harmonic approximation to first order (Grüneisen's relation), by finite displacements in r²SCAN", "program": "The DFT code for the forces and stresses, with our own scripts for the phonons and their sums", "known_error": "In our test of r²SCAN on 31 insulators without moments, mostly simple and all bonded in three dimensions, the mean coefficient near 300 K was typically 9% from the measured one, and nine in ten were within 20%, while the seven whose axes were compared, all uniaxial, were typically 1 × 10⁻⁶/K off along an axis and 4 at worst, which a crystal that expands more may exceed."}, "notes": ["The phonons are frozen waves at 2 special wavevectors, in supercells of up to 40 atoms, with the crystal pulled and pushed by up to 0.8%.", "The modes and the stiffness are kept as at 0 K, so above 300 K a real crystal's coefficient usually rises further than these do.", "The full quasi-harmonic approximation, which lets the crystal soften as it swells and here, as a simplification, takes each frequency as a straight line in the strain, tends to overshoot in insulators.", "The listed modes are at the volume of 0 K, and their Grüneisen parameters are for pressure from all sides. A single mode's is less sure than a group's, above all at a low frequency.", "Left out are defects, melting and other changes of phase, and any anharmonicity beyond the modes' shift with strain.", "A mean coefficient is over the directions, and at one temperature unless a range is named. The bulk moduli are Reuss's bound. Those at 0 and 300 K are the static lattice's at those temperatures' volumes, so they have only the softening that comes from swelling. The modes are grouped by frequency, and their Grüneisen parameters are weighted by heat capacity. Those, the thermal pressures and any compliances are at the volume of 0 K with zero-point motion, and the mean coefficient is the thermal pressure over three times the modulus there.", "Wavevectors q are in the reciprocal axes of the conventional cell.", "The remaining notes are on the crystal's structure and ground state.", "The gap in r²SCAN is typically 20 to 30% too narrow, by our tests."], "structure": {"cell": {"a": 4.763, "c": 15.302}, "sites": [["Sc", "6b", 0, 0, 0], ["B", "6a", 0, 0, 0.25], ["O", "18e", 0.2893, 0, 0.25]], "relaxed_in": "r²SCAN", "starting_structure": "a measured one from the Crystallography Open Database"}, "values": {"mean_linear_expansion_at_300_K_1e-6_per_K": 5.1, "expansion_by_axis_at_300_K_1e-6_per_K": {"a": 1.6, "b": 1.6, "c": 12.2}, "thermal_pressure_by_axis_at_300_K_MPa_per_K": {"a": 2.1, "b": 2.1, "c": 2.9}, "compliances_at_0_K_per_TPa": {"S11 + S12": 2.77, "S13": -1.44, "S33": 6.26}, "mean_linear_expansion_by_temperature_1e-6_per_K": {"100 K": 1.3, "200 K": 3.8, "300 K": 5.1, "400 K": 5.8, "500 K": 6.3, "700 K": 6.7, "1000 K": 7.1, "1300 K": 7.2}, "mean_linear_expansion_from_300_to_1000_K_1e-6_per_K": 6.5, "fully_quasi_harmonic_expansion_at_300_K_1e-6_per_K": 5.2, "mean_gruneisen_parameter_at_300_K": 0.98, "mean_frequency_by_third_of_the_modes_cm-1": {"lowest": 212, "middle": 418, "highest": 965}, "gruneisen_parameter_by_third_of_the_modes": {"lowest": 0.5, "middle": 1.8, "highest": 0.4}, "part_of_mean_expansion_by_third_of_the_modes_1e-6_per_K": {"lowest": 1.2, "middle": 3.6, "highest": 0.3}, "thermal_pressure_at_300_K_MPa_per_K": 2.5, "zero_point_swelling_percent_of_volume": 0.75, "volume_at_300_K_Å3_per_atom": 10.12, "density_at_300_K_g_per_cm3": 3.41, "static_bulk_modulus_GPa": 170, "bulk_modulus_at_0_K_GPa": 166, "bulk_modulus_at_300_K_GPa": 164, "heat_capacity_at_constant_pressure_at_300_K_J_per_K_mol_atoms": 15.8, "specific_heat_at_300_K_J_per_g_K": 0.76, "calculated_wavevectors": [{"at": "q = (0, 0, 3/4)", "percent_of_zone": 25.0, "modes_as_cm-1_and_gruneisen_parameter": [[78, 1.4], [78, 1.4], [125, 1.5], [189, 0.06], [189, 0.06], [236, 0.69], [236, 0.69], [275, 1.38], [275, 1.38], [285, -0.19], [296, 0.9], [339, 2.95], [339, 2.95], [352, 0.78], [380, 2.05], [380, 2.05], [477, 1.45], [485, 1.15], [628, 0.61], [628, 0.61], [632, 0.58], [632, 0.58], [759, 0.07], [802, 0.31], [931, 0.57], [931, 0.56], [1209, 0.62], [1209, 0.62], [1225, 0.63], [1225, 0.63]]}, {"at": "q = (0, 1/2, 1/4)", "percent_of_zone": 75.0, "modes_as_cm-1_and_gruneisen_parameter": [[155, -0.1], [164, -0.2], [164, -0.3], [182, 0.7], [214, 0.06], [222, 0.74], [252, 0.29], [255, 0.31], [281, 1.15], [288, 1.06], [309, 1.14], [333, 1.83], [348, 3.24], [355, 2.53], [371, 2.71], [387, 1.81], [408, 1.43], [417, 1.8], [598, 0.66], [610, 0.72], [639, 0.67], [658, 0.77], [725, -0.14], [728, -0.15], [935, 0.56], [936, 0.57], [1229, 0.6], [1243, 0.6], [1262, 0.58], [1332, 0.58]]}]}, "measured": ["The measured bulk modulus is 166 GPa, at room temperature, by x-ray diffraction under pressure, on a powder (Santamaría-Pérez et al., Journal of Physical Chemistry C, 2014).", "Measured: density 3.45 g/cm³ (calcite type).", "Measured: density 3.47 g/cm³ (calcite, X-ray).", "Measured: linear thermal expansion coefficient 1.24 10⁻⁶/K (calcite type, in the basal plane, 298 K).", "Measured: linear thermal expansion coefficient 9.72 10⁻⁶/K (calcite type, along c, 298 K).", "Measured: volume 9.93 Å³/atom (diffraction)."], "ground_state": {"method": "r²SCAN", "program": "dft", "energy_above_hull_meV_per_atom": 0, "magnetic_order": "none"}, "notes_on_the_results": {"notes": ["As a check, a set that samples the zone more coarsely (one special wavevector, in a supercell of 20 atoms) gives a mean coefficient of 5.0 × 10⁻⁶/K and a mean Grüneisen parameter of 0.96, both at 300 K. Along an axis the two sets' coefficients differ by up to 1.3 × 10⁻⁶/K. Both sets were chosen by the learned potentials PET-OMAD and PET-MAD, which give 7.5 and 5.5 × 10⁻⁶/K for the mean coefficient at 300 K, on structures that the potentials relaxed and DFT didn't.", "In the coarser set of wavevectors, the Grüneisen parameters of the groups of modes differ by up to 0.09, and their mean frequencies by up to 5%.", "Modes with a negative Grüneisen parameter cancel 3% of what the rest adds to the mean coefficient. In the coarser set that share is 4%.", "In DFT the crystal has no imaginary mode at the wavevectors that were calculated for these numbers, near the volume that zero-point motion gives it. It is stable throughout the zone in the learned potentials PET-OMAD, PET-MAD and PET-OMat, on structures that the potentials relaxed and DFT didn't.", "A separate calculation of its harmonic spectrum, by frozen waves, found no imaginary mode at its own wavevectors."]}, "run_times": {"this_property": ["The learned potential PET-OMAD, relaxation, and quasi-harmonic phonons in supercells (10-atom unit cell): 55 s on 4 vCPUs (Intel Xeon).", "The learned potential PET-MAD, relaxation, and quasi-harmonic phonons in supercells (10-atom unit cell): 71 s on 4 vCPUs (Intel Xeon).", "The learned potential PET-OMat, relaxation, and quasi-harmonic phonons in supercells (10-atom unit cell): 68 s on 4 vCPUs (AMD EPYC).", "r²SCAN single point, 8 runs (10 atoms, 245 k-points): 3 to 10 s each on 4 vCPUs, summing to 47 s.", "r²SCAN single point, 77 runs: from 5 s (10 atoms, 245 k-points) to 2.2 min (40 atoms, 30 k-points) on 4 vCPUs, summing to 43 min.", "r²SCAN single point, 3 runs (40 atoms, 30 k-points): 10 to 20 s each on 16 vCPUs, summing to 45 s.", "Together these used 3.4 vCPU-hours."]}}